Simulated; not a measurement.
{"formula": "Zr4CoIr", "space_group": "I422", "property": "magnetic moments under pressure", "method": {"name": "r²SCAN, from cells of slightly less and more volume with the shape and atoms relaxed, at 0 K", "program": "dft", "known_error": "In our tests of r²SCAN on three strongly magnetic metals, the net moment's fall with pressure was within 12% of the measured one in two of them, but three times too small in YFe₂, and in 29 crystals whose d ln m/d ln V was 1 or more, another meta-GGA found no magnetic order in half, and typically differed by a factor of two in the rest."}, "notes": ["The values leave out spin–orbit coupling.", "The remaining notes are on the crystal's structure and ground state.", "r²SCAN puts the magnetic metals Cr, Fe and Co too low in energy beside many of their compounds, so one that has been made can seem unstable, most of all where that element is among its competing phases.", "r²SCAN can give a metal moments that are too large, or that the real one lacks, and can choose the wrong order."], "values": {"log_moment_slope_with_log_volume": 2.91, "hydrostatic_bulk_modulus_GPa": 120}, "structure": {"cell": {"a": 6.438, "c": 5.651}, "sites": [["Zr", "8j", 0.173, 0.673, 0.25], ["Co", "2a", 0, 0, 0], ["Ir", "2b", 0, 0, 0.5]], "relaxed_in": "r²SCAN", "starting_structure": "a calculated one from the Alexandria database"}, "ground_state": {"method": "r²SCAN", "program": "dft", "energy_above_hull_meV_per_atom": 43, "magnetic_order": "antiferromagnetic"}, "notes_on_the_results": {"notes": ["With 2% less and more volume (steps of 0.02 in ln V), and the shape and atoms relaxed, in the same magnetic order, the pressure changes by +2.44 and −2.36 GPa, which is a bulk modulus of 120 GPa. Each 1% of volume changes a by 0.25% and c by 0.51%.", "The integral of the spin density's size, which is 0.27 μB per atom, changes by −5.83% when squeezed and by +5.83% when stretched, so d ln m/d ln V is 2.91."]}, "run_times": {"this_property": ["r²SCAN relaxation in a fixed cell, 7 runs (24 atoms, 192 k-points, spin-polarised): from 72 s (1 step) to 3.1 min (3 steps) on 16 vCPUs, summing to 14 min."]}}